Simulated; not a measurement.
{"formula": "La6Pt2C", "space_group": "P2_1/c", "property": "magnetic ground state among collinear orders", "method": {"name": "r²SCAN", "program": "dft", "known_error": "On metals with no moment on V to Ni or in an f shell in our tests, it told rightly whether a magnet has a net moment or is an antiferromagnet in 4 of 7, gave moments to 7 of 18 that have no magnetic order, and made weak magnets' moments several times too large. Its competing phases and elements may have used any of our builds. Put on one zero, their energies agreed within 0.13 meV per atom in nine of ten, but about one magnetic run in fifty ended in another state."}, "notes": ["The values with spin–orbit coupling rest on a further run, with no atom moved and the spins started along c. All the others leave it out."], "caution": "Some of these results are doubtful; see the notes after them.", "structure": {"cell": {"a": 6.863, "b": 7.413, "c": 12.157, "beta": 122.24}, "sites": [["La", "4e", 0.1113, 0.041, 0.2383], ["La", "4e", 0.233, 0.6881, 0.0628], ["La", "4e", 0.3694, 0.1734, 0.0607], ["Pt", "4e", 0.3123, 0.1032, 0.7612], ["C", "2a", 0, 0, 0]], "relaxed_in": "r²SCAN", "starting_structure": "a calculated one from the Alexandria database"}, "values": {"magnetic_order": "ferromagnetic", "kind_of_order_is_decided_in_this_method": false, "net_moment_μB_per_formula_unit": 0.47, "magnetisation_T": 0.021, "spin_polarisation_at_fermi_level_percent": -1, "with_spin_orbit": {"net_spin_moment_μB_per_formula_unit": 0.4}, "without_it_on_the_same_k_points": {"net_spin_moment_μB_per_formula_unit": 0.45}, "list_of_orders": [{"order": "parallel spins", "energy_meV_per_magnetic_atom": 0}, {"order": "no moments", "energy_meV_per_magnetic_atom": 3.0}]}, "ground_state": {"method": "r²SCAN", "program": "dft", "energy_above_hull_meV_per_atom": 24}, "notes_on_the_results": {"notes": ["By their coarse meshes of k-points, the list's energies can be several meV off.", "The polarisation is averaged over about 0.1 eV, and is negative since it favours the minority spin.", "The magnetic order is undecided, since the lowest states are too close to rank with confidence. One of them has no moments, and the values are for another. The moment lies between the atoms. DFT often gives a metal weak moments that the real one lacks, so this one's may not be real.", "No state is clearly lower than this one, of those found from ten collinear starts. The list's distances and energies, per magnetic atom, are from rougher runs with fewer k-points, on the structure relaxed from parallel spins. With the full k-points, and relaxed only where that promised a gain, the best other state lies 2.8 meV per magnetic atom higher. Most of the moment lies outside the spheres of the atoms that count as magnetic, so these energies aren't couplings between those atoms' spins. One rougher run, whose opposed spins are slight within the atomic spheres, ended 1.8 meV per magnetic atom below parallel spins, and isn't counted among the other states. The atoms that count as magnetic here are 2/3 of the La."]}}